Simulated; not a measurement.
{"formula": "SrLa5F17", "space_group": "P1", "property": "relaxed structure and formation energy", "method": {"name": "r²SCAN", "program": "dft", "known_error": "On oxides and halides in our tests, it missed measured formation enthalpies by 0.07 eV per atom and volumes by 1% on average. Its competing phases and elements may have used any of our builds. Put on one zero, their energies agreed within 0.13 meV per atom in nine of ten, but about one magnetic run in fifty ended in another state."}, "notes": ["DFT took every step of the relaxation. No distortion of lower symmetry was looked for, except any that an order of spins or orbitals brings, so the crystal may be unstable against one.", "The hull is built from a list of measured and predicted phases of these elements, in the same method. Most of those were relaxed by a learned potential and then loosely by DFT, which in a few left the potential's cell as it was.", "A label such as La1 counts that element's sites, in the structure's order.", "The formation energy is relative to fcc Sr (ferromagnetic in r²SCAN, unlike the real metal; the moments lower that metal by about 8 meV per Sr atom), double hcp La and F₂ molecules.", "Our list of phases has no other structure of this formula, so none was compared.", "The gap of a halide in r²SCAN is typically 25 to 35% too narrow, by our tests."], "caution": "Some of these results are doubtful; see the notes after them.", "structure": {"cell": {"a": 7.118, "b": 7.215, "c": 7.342, "alpha": 89.28, "beta": 89.6, "gamma": 60.61}, "sites": [["Sr", "1a", 0.0011, 0.009, -0.0025], ["La", "1a", 0.3438, 0.3278, 0.0323], ["La", "1a", 0.3442, 0.0101, 0.5267], ["La", "1a", 0.6478, 0.3584, 0.5311], ["La", "1a", 0.6794, 0.6729, 0.0323], ["La", "1a", 0.9943, 0.6639, 0.5312], ["F", "1a", 0.0257, 1.0074, 0.6452], ["F", "1a", 0.0276, 0.6378, 0.2016], ["F", "1a", 0.2601, 1.0301, 0.2131], ["F", "1a", 0.299, 0.3774, 0.6947], ["F", "1a", 0.3167, 0.6861, 0.4738], ["F", "1a", 0.3693, 0.3096, 0.3607], ["F", "1a", 0.3497, 0.6587, 0.9999], ["F", "1a", 0.383, 0.0038, 0.8597], ["F", "1a", 0.6571, 0.646, 0.6958], ["F", "1a", 0.6643, 0.0032, 0.1074], ["F", "1a", 0.7062, 0.3468, 0.2072], ["F", "1a", 0.6618, 0.2883, 0.8516], ["F", "1a", 0.6568, 0.7094, 0.3614], ["F", "1a", 0.6809, 0.009, 0.5483], ["F", "1a", 0.9437, 0.7316, 0.8485], ["F", "1a", 0.9955, 0.3384, 0.4886], ["F", "1a", 1.0035, 0.3519, -0.0401]], "relaxed_in": "r²SCAN", "before_relaxation": {"source": "a calculated one from the Materials Project", "space_group": "P1", "cell": {"a": 7.204, "b": 7.269, "c": 7.364, "alpha": 89.8, "beta": 89.4, "gamma": 60.54}, "sites": [["Sr", "1a", 0, 0, 0], ["La", "1a", 0.3373, 0.339, 0.0336], ["La", "1a", 0.3469, 0.0004, 0.527], ["La", "1a", 0.6397, 0.3611, 0.5338], ["La", "1a", 0.6609, 0.6779, 0.0334], ["La", "1a", 0.9997, 0.6571, 0.5287], ["F", "1a", 0.0336, 0.9808, 0.6536], ["F", "1a", 0.0356, 0.674, 0.2093], ["F", "1a", 0.2912, 0.9827, 0.215], ["F", "1a", 0.314, 0.3774, 0.6944], ["F", "1a", 0.3228, 0.6781, 0.4705], ["F", "1a", 0.3378, 0.3095, 0.36], ["F", "1a", 0.3434, 0.6614, 0.973], ["F", "1a", 0.3598, 0.0259, 0.8542], ["F", "1a", 0.637, 0.6626, 0.6937], ["F", "1a", 0.6533, 0.0064, 0.0842], ["F", "1a", 0.6526, 0.3639, 0.2097], ["F", "1a", 0.6755, 0.2969, 0.8493], ["F", "1a", 0.681, 0.6848, 0.3594], ["F", "1a", 0.6843, 0.0085, 0.5199], ["F", "1a", 0.9468, 0.6995, 0.85], ["F", "1a", 0.9927, 0.3273, 0.5174], ["F", "1a", 0.9972, 0.3509, 0.0266]]}}, "values": {"formation_energy_eV_per_atom": -4.445, "energy_above_hull_meV_per_atom": 28, "cohesive_energy_eV_per_atom": 6.03, "band_gap_eV": 6.97, "gap_is_direct": true, "least_direct_gap_eV": 6.97, "density_g_per_cm3": 5.59, "volume_Å3_per_atom": 14.28, "magnetic_order": "none", "dimensions_of_bonding": 3, "is_polar": true, "nearest_neighbours_Å": {"La–F": 2.37, "Sr–F": 2.49}, "neighbours": {"Sr": "10 F at 2.49 to 2.98 Å", "La1 and La3": "10 F at 2.39 to 2.95 Å [more F from 3.20 Å]", "La2": "10 F at 2.37 to 2.81 Å", "La4 and La5": "9 F at 2.37 to 2.74 Å [more F from 2.93 Å]", "F1": "3 La (1 at 2.43, 1 at 2.74 and 1 at 2.76 Å) and 1 Sr at 2.59 Å", "F2 and F8": "3 La at 2.43 to 2.68 Å and 1 Sr at 2.88 to 2.98 Å", "F3": "2 La at 2.37 and 2.81 Å and 1 Sr at 2.50 Å", "F4, F9 and F13": "4 La at 2.43 to 2.84 Å", "F5 and F16": "3 La at 2.37 to 2.48 Å", "F6": "3 La (1 at 2.42, 1 at 2.52 and 1 at 2.55 Å)", "F7, F10, F12, F15 and F17": "2 La at 2.37 to 2.51 Å and 1 Sr at 2.49 to 2.54 Å", "F11": "3 La (1 at 2.41, 1 at 2.59 and 1 at 2.95 Å) and 1 Sr at 2.78 Å", "F14": "3 La (2 at 2.40 and 1 at 2.42 Å)"}, "lowest_mixture_of_other_formulas": [{"formula": "LaF3", "space_group": "P-3c1", "share_of_atoms": 0.87, "formation_energy_eV_per_atom": -4.508, "structure_is_from": "the Materials Project"}, {"formula": "SrF2", "space_group": "Fm-3m", "share_of_atoms": 0.13, "formation_energy_eV_per_atom": -4.24, "structure_is_from": "the Materials Project"}], "energy_above_that_mixture_meV_per_atom": 28}, "notes_on_the_results": {"notes": ["The crystal's relaxation moved far from the starting structure.", "Through its 10 F, Sr shares faces with 3 La, edges with 6 La, and corners with 3 La. Through its 9 to 10 F, each La shares faces with 0 to 2 Sr and 0 to 3 La, edges with 1 to 2 Sr and 6 to 7 La, and corners with 0 to 1 Sr and 1 to 2 La.", "No moments survive from a start with parallel spins.", "The band gap is direct, at Γ. The conduction bands are as low at the zone-boundary point k = (0, 0.5, 0), to within 0.01 eV. Here k is in the reciprocal axes of the conventional cell."]}, "run_times": {"relaxation_and_ground_state": ["The learned potential PET-MAD, first guess at the structure, which DFT may not use (23 atoms): 17 s on 4 vCPUs (AMD EPYC).", "r²SCAN single point, 3 runs (23 atoms): from 21 s (48 k-points, spin-polarised) to 27 s (120 k-points) on 16 vCPUs (AMD EPYC), summing to 74 s.", "r²SCAN relaxation, 4 runs (23 atoms): from 12 s (48 k-points, 2 steps) to 34 s (48 k-points, 8 steps) on 16 vCPUs (AMD EPYC), summing to 99 s.", "r²SCAN single point with band energies, 2 runs (23 atoms, 48 k-points): 21 s (bands at 58 k-points) and 46 s (bands at 129 k-points) on 16 vCPUs (AMD EPYC).", "Together these used 65 vCPU-minutes."]}}